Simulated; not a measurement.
{"pair": "As–Ta", "atomic_numbers": [33, 73], "series": ["Short-range repulsion between As and another atom", "Short-range repulsion between Ta and another atom"], "about": "The energy of two neutral atoms as they're pushed together, over that of the separate atoms in the same method. It sets how an ion scatters and slows in plasma etching, sputtering and implantation. Each value is that of the lowest electronic state found with the nuclei at rest. A real collision can be too fast to stay in that state, and can eject electrons, and in a solid the neighbours change the last few eV.", "method": "All-electron calculations in PySCF, spin-unrestricted, with scalar relativity (spin-free X2C), Gaussian nuclei, density fitting and no spin–orbit coupling. The basis is Dyall's uncontracted all-electron triple-zeta one, to which we added even-tempered diffuse functions, and d and f functions in its gaps. It has no counterpoise correction. Of the functionals, r²SCAN is the main one, and only ωB97M-V has a term for dispersion.", "search": "At each distance r²SCAN searched the spins and the numbers of filled σ, π, δ and φ orbitals, in the like double-zeta basis, with real orbitals and the symmetry C2v. It moved one electron at a time, tried the neighbouring distances' configurations and orbitals, and tried opposite spins on the two atoms. The other methods ranked up to twelve of its configurations within 2 eV of its lowest, in that basis. Its own lowest few and each of theirs were then run in the triple-zeta basis, where each method gives its lowest. They all start from r²SCAN's orbitals, so they can miss a state that it puts higher or lacks, as where Hartree–Fock would part the two spins further, or slide into another of the same symmetry. No solution's stability was tested, so one may be a saddle point, and too high. For each free atom, up to eight within 2 eV were run in every method. A d-block atom was also run from every high-spin filling of its s and d orbitals, and of their hybrids. Under about 100 eV, Hartree–Fock then made a like search of its own for the pair, and gives the lower of its two results. MP2 and CCSD(T) weren't run on that search's states.", "correlated_methods": "CCSD(T) is unrestricted MP2 in the triple-zeta basis, plus the difference between CCSD(T) and MP2 in the double-zeta one, without its highest empty orbitals. For the pair it's the lowest over the configurations that are lowest in r²SCAN, ωB97M-V or MP2. A run with an amplitude over 0.6 has broken down, and isn't counted, for the pair or for an atom. CCSD(T) also needs the same Hartree–Fock determinant in both bases. So under 100 eV it isn't given where a jump in the difference between their MP2 correlation energies suggests otherwise, as at about 0.2% of points. MP2 and CCSD(T) correlate the outer 40 of the 106 electrons, and are given only at distances where a gap still lies between those and the rest. In MP2 tests of four heavy pairs that freeze shallow shells, that raised the repulsion by up to 4% at 20 to 110 eV, and by up to 16% at a few eV.", "formulas": "ZBL, Kr–C and Molière aren't calculations of this pair. They're the general screened Coulomb formulas that simulators of sputtering and implantation use, with the last two on Firsov's screening length, as in SDTrimSP's manual (Mutzke et al., report IPP 2019-02).", "numerical_checks": "A sample of 89 pairs was searched again, about twice as widely. Atoms with open d shells are the hardest to search, and there is one such atom in 39 of those pairs, and two in 14. Of the sample's 1845 distances, the second search was over 0.05 eV lower at 5 (at worst by 0.08 eV, for Mg–La at 2.2 Å, or 4% of its energy of 2.11 eV), and the first at 4 (at worst by 0.12 eV, for Br–Zr at 2 Å, or 7.1% of its energy of -1.67 eV). At 24 test geometries of 12 pairs, a much finer grid, exact integrals on the same density, and dropping fewer nearly dependent functions each moved r²SCAN's repulsion by at most 0.004 eV, and at most 0.7%.", "lab_check": "This sort of pair hasn't been checked against measurements, which we have only for pairs of noble gases. Pairs of noble gases missed our check against 26 curves of 14 pairs, which were fitted to the scattering of fast beams between 1954 and 1974, and mostly come from one review (Leonas, Sov. Phys. Usp. 15, 266 (1973)). At the middles of those curves, from 0.4 to 78 eV, r²SCAN's closest approach is off by a mean 5.4% (the mark was 5%, the signed mean is +3.7% and the worst 13%), CCSD(T)'s by 5.4% and the ZBL formula's by 9.7%. In its changes between pairs, of a mean 0.61 Å, r²SCAN is off by 21% (the mark was a third), with the right sign in 219 of the 222 over 0.1 Å.", "doubts": ["All the methods lack spin–orbit coupling, which is strong in Ta. In rough tests of six pairs with W, Pt, Pb or Bi (smeared r²SCAN without spin, in the double-zeta basis), it raised the repulsion by 8 to 48% at 2 to 5 eV, and moved it by up to 5% near 35 eV, and by at most 0.6% over 200 eV. So the last few eV are probably too low, and the free atom's spin needn't be the real one's."], "free_atoms_in_r²SCAN": {"As": {"spin": 3, "highest_filled_level_eV": -6.31}, "Ta": {"spin": 3, "highest_filled_level_eV": -4.72}}, "energies_eV": [{"distance_Å": 0.35, "r²SCAN": 8313.4, "LDA": 8296.0, "PBE0": 8308.4, "ωB97M-V": 8312.8, "Hartree–Fock": 8312.7, "ZBL": 9238.1, "Kr–C": 8430.4, "Molière": 9547.5}, {"distance_Å": 0.4, "r²SCAN": 5634.1, "LDA": 5620.3, "PBE0": 5630.8, "ωB97M-V": 5634.5, "Hartree–Fock": 5634.8, "ZBL": 6370.8, "Kr–C": 5767.8, "Molière": 6831.6}, {"distance_Å": 0.45, "r²SCAN": 3956.3, "LDA": 3944.9, "PBE0": 3954.2, "ωB97M-V": 3957.4, "Hartree–Fock": 3958.9, "ZBL": 4517.6, "Kr–C": 4052.2, "Molière": 4992.8}, {"distance_Å": 0.5, "r²SCAN": 2845.5, "LDA": 2835.7, "PBE0": 2844.2, "ωB97M-V": 2847.1, "Hartree–Fock": 2850.1, "ZBL": 3276.5, "Kr–C": 2910.2, "Molière": 3706.0}, {"distance_Å": 0.6, "r²SCAN": 1502.4, "LDA": 1495.3, "PBE0": 1502.0, "ωB97M-V": 1504.0, "Hartree–Fock": 1507.2, "ZBL": 1816.6, "Kr–C": 1581.8, "Molière": 2110.4}, {"distance_Å": 0.7, "r²SCAN": 824.3, "LDA": 819.0, "PBE0": 824.2, "ωB97M-V": 825.6, "Hartree–Fock": 828.0, "ZBL": 1061.6, "Kr–C": 906.7, "Molière": 1239.2}, {"distance_Å": 0.8, "r²SCAN": 481.4, "LDA": 476.9, "PBE0": 481.5, "ωB97M-V": 482.5, "Hartree–Fock": 485.5, "ZBL": 645.2, "Kr–C": 540.0, "Molière": 743.4}, {"distance_Å": 0.9, "r²SCAN": 294.5, "LDA": 290.5, "PBE0": 294.7, "ωB97M-V": 295.5, "Hartree–Fock": 299.4, "ZBL": 404.5, "Kr–C": 330.7, "Molière": 453.2}, {"distance_Å": 1.0, "r²SCAN": 184.3, "LDA": 181.0, "PBE0": 184.8, "ωB97M-V": 185.7, "Hartree–Fock": 189.5, "MP2": 183.6, "CCSD(T)": 185.3, "ZBL": 260.2, "Kr–C": 206.8, "Molière": 279.7}, {"distance_Å": 1.1, "r²SCAN": 116.6, "LDA": 113.7, "PBE0": 117.1, "ωB97M-V": 117.9, "Hartree–Fock": 122.0, "MP2": 116.0, "CCSD(T)": 117.6, "ZBL": 171.3, "Kr–C": 131.3, "Molière": 174.4}, {"distance_Å": 1.2, "r²SCAN": 74.24, "LDA": 71.51, "PBE0": 74.71, "ωB97M-V": 75.22, "Hartree–Fock": 79.21, "MP2": 73.6, "CCSD(T)": 74.88, "ZBL": 115.0, "Kr–C": 84.31, "Molière": 109.7}, {"distance_Å": 1.3, "r²SCAN": 47.25, "LDA": 45.05, "PBE0": 47.8, "ωB97M-V": 48.36, "Hartree–Fock": 51.6, "MP2": 46.82, "CCSD(T)": 48.08, "ZBL": 78.66, "Kr–C": 54.66, "Molière": 69.43}, {"distance_Å": 1.4, "r²SCAN": 29.61, "LDA": 27.83, "PBE0": 30.12, "ωB97M-V": 30.88, "Hartree–Fock": 33.77, "MP2": 29.38, "CCSD(T)": 30.61, "ZBL": 54.71, "Kr–C": 35.7, "Molière": 44.22}, {"distance_Å": 1.5, "r²SCAN": 18.14, "LDA": 16.31, "PBE0": 18.6, "ωB97M-V": 19.1, "Hartree–Fock": 22.12, "MP2": 17.88, "CCSD(T)": 18.89, "ZBL": 38.64, "Kr–C": 23.45, "Molière": 28.31}, {"distance_Å": 1.6, "r²SCAN": 10.0, "LDA": 8.022, "PBE0": 10.28, "ωB97M-V": 10.65, "Hartree–Fock": 14.37, "MP2": 9.47, "CCSD(T)": 10.47, "ZBL": 27.67, "Kr–C": 15.49, "Molière": 18.2}, {"distance_Å": 1.8, "r²SCAN": 0.745, "LDA": -1.041, "PBE0": 0.968, "ωB97M-V": 1.342, "Hartree–Fock": 4.852, "MP2": 0.241, "CCSD(T)": 1.078, "ZBL": 14.7, "Kr–C": 6.837, "Molière": 7.611}, {"distance_Å": 2.0, "r²SCAN": -2.897, "LDA": -4.506, "PBE0": -2.669, "ωB97M-V": -2.222, "Hartree–Fock": 0.875, "MP2": -3.342, "CCSD(T)": -2.629, "ZBL": 8.124, "Kr–C": 3.058, "Molière": 3.222}, {"distance_Å": 2.2, "r²SCAN": -3.883, "LDA": -5.319, "PBE0": -3.566, "ωB97M-V": -3.009, "Hartree–Fock": -0.589, "MP2": -3.816, "CCSD(T)": -3.552, "ZBL": 4.625, "Kr–C": 1.382, "Molière": 1.378}], "closest_approach": {"about": "The turning point of a head-on collision with that energy in the centre-of-mass frame, by interpolating each method's energies.", "values": [{"energy_eV": 1, "distance_Å": {"r²SCAN": 1.791, "LDA": 1.735, "PBE0": 1.799, "ωB97M-V": 1.813, "Hartree–Fock": 1.99, "MP2": 1.774, "CCSD(T)": 1.803, "ZBL": 2.783, "Kr–C": 2.282, "Molière": 2.276}, "formulas'_errors_in_%_of_r²SCAN's_distance": {"ZBL": 55.4, "Kr–C": 27.4, "Molière": 27.1}, "of_the_methods_but_Hartree–Fock": {"spread_in_%_of_r²SCAN's_distance": 4.3, "against_ZBL": "all stop the atoms closer together"}}, {"energy_eV": 3, "distance_Å": {"r²SCAN": 1.732, "LDA": 1.688, "PBE0": 1.737, "ωB97M-V": 1.747, "Hartree–Fock": 1.871, "MP2": 1.718, "CCSD(T)": 1.741, "ZBL": 2.36, "Kr–C": 2.005, "Molière": 2.017}, "formulas'_errors_in_%_of_r²SCAN's_distance": {"ZBL": 36.3, "Kr–C": 15.8, "Molière": 16.5}, "of_the_methods_but_Hartree–Fock": {"spread_in_%_of_r²SCAN's_distance": 3.4, "against_ZBL": "all stop the atoms closer together"}}, {"energy_eV": 10, "distance_Å": {"r²SCAN": 1.6, "LDA": 1.572, "PBE0": 1.604, "ωB97M-V": 1.61, "Hartree–Fock": 1.673, "MP2": 1.592, "CCSD(T)": 1.607, "ZBL": 1.929, "Kr–C": 1.707, "Molière": 1.737}, "formulas'_errors_in_%_of_r²SCAN's_distance": {"ZBL": 20.5, "Kr–C": 6.7, "Molière": 8.6}, "of_the_methods_but_Hartree–Fock": {"spread_in_%_of_r²SCAN's_distance": 2.3, "against_ZBL": "all stop the atoms closer together"}}, {"energy_eV": 30, "distance_Å": {"r²SCAN": 1.397, "LDA": 1.385, "PBE0": 1.401, "ωB97M-V": 1.406, "Hartree–Fock": 1.428, "MP2": 1.396, "CCSD(T)": 1.404, "ZBL": 1.575, "Kr–C": 1.441, "Molière": 1.487}, "formulas'_errors_in_%_of_r²SCAN's_distance": {"ZBL": 12.8, "Kr–C": 3.1, "Molière": 6.4}, "of_the_methods_but_Hartree–Fock": {"spread_in_%_of_r²SCAN's_distance": 1.5, "against_ZBL": "all stop the atoms closer together"}}, {"energy_eV": 100, "distance_Å": {"r²SCAN": 1.134, "LDA": 1.128, "PBE0": 1.135, "ωB97M-V": 1.136, "Hartree–Fock": 1.146, "MP2": 1.133, "CCSD(T)": 1.136, "ZBL": 1.236, "Kr–C": 1.161, "Molière": 1.22}, "formulas'_errors_in_%_of_r²SCAN's_distance": {"ZBL": 9.0, "Kr–C": 2.4, "Molière": 7.6}, "of_the_methods_but_Hartree–Fock": {"spread_in_%_of_r²SCAN's_distance": 0.8, "against_ZBL": "all stop the atoms closer together"}}, {"energy_eV": 300, "distance_Å": {"r²SCAN": 0.896, "LDA": 0.893, "PBE0": 0.896, "ωB97M-V": 0.897, "Hartree–Fock": 0.9, "ZBL": 0.967, "Kr–C": 0.92, "Molière": 0.985}, "formulas'_errors_in_%_of_r²SCAN's_distance": {"ZBL": 7.9, "Kr–C": 2.7, "Molière": 10.0}, "of_the_methods_but_Hartree–Fock": {"spread_in_%_of_r²SCAN's_distance": 0.4, "against_ZBL": "all stop the atoms closer together"}}, {"energy_eV": 1000, "distance_Å": {"r²SCAN": 0.667, "LDA": 0.666, "PBE0": 0.667, "ωB97M-V": 0.667, "Hartree–Fock": 0.667, "ZBL": 0.712, "Kr–C": 0.682, "Molière": 0.742}, "formulas'_errors_in_%_of_r²SCAN's_distance": {"ZBL": 6.7, "Kr–C": 2.3, "Molière": 11.2}, "of_the_methods_but_Hartree–Fock": {"spread_in_%_of_r²SCAN's_distance": 0.2, "against_ZBL": "all stop the atoms closer together"}}, {"energy_eV": 3000, "distance_Å": {"r²SCAN": 0.4919, "LDA": 0.4914, "PBE0": 0.4919, "ωB97M-V": 0.492, "Hartree–Fock": 0.4922, "ZBL": 0.514, "Kr–C": 0.4953, "Molière": 0.537}, "formulas'_errors_in_%_of_r²SCAN's_distance": {"ZBL": 4.5, "Kr–C": 0.7, "Molière": 9.1}, "of_the_methods_but_Hartree–Fock": {"spread_in_%_of_r²SCAN's_distance": 0.1, "against_ZBL": "all stop the atoms closer together"}}]}, "momentum_transfer_cross_section": {"about": "The classical scattering integral of 1 − cos θ over the impact area, at that energy in the centre-of-mass frame, by our own quadrature. A calculated curve counts only where it's positive, so the pair's attraction is left out. The nuclear stopping is the energy that the moving atom loses to one at rest, integrated over the impact area, and so is that area times half its loss in a head-on collision. It's for the elements' mean masses, and leaves out electronic stopping.", "values": [{"energy_eV": 100, "area_Å²": {"r²SCAN": 4.67, "LDA": 4.61, "PBE0": 4.68, "ωB97M-V": 4.69, "Hartree–Fock": 4.76, "MP2": 4.66, "CCSD(T)": 4.69, "ZBL": 5.54, "Kr–C": 4.83, "Molière": 5.26}, "formulas'_errors_in_%_of_r²SCAN's_area": {"ZBL": 18.8, "Kr–C": 3.5, "Molière": 12.7}, "nuclear_stopping": {"As on Ta": {"energy_in_the_laboratory_eV": 141, "eV_Å²": {"r²SCAN": 273.0, "ZBL": 325.0}}, "Ta on As": {"energy_in_the_laboratory_eV": 342, "eV_Å²": {"r²SCAN": 660.0, "ZBL": 784.0}}}}, {"energy_eV": 300, "area_Å²": {"r²SCAN": 2.99, "LDA": 2.97, "PBE0": 2.99, "ωB97M-V": 2.99, "Hartree–Fock": 3.01, "ZBL": 3.46, "Kr–C": 3.12, "Molière": 3.52}, "formulas'_errors_in_%_of_r²SCAN's_area": {"ZBL": 15.9, "Kr–C": 4.4, "Molière": 17.9}, "nuclear_stopping": {"As on Ta": {"energy_in_the_laboratory_eV": 424, "eV_Å²": {"r²SCAN": 525.0, "ZBL": 608.0}}, "Ta on As": {"energy_in_the_laboratory_eV": 1025, "eV_Å²": {"r²SCAN": 1270.0, "ZBL": 1470.0}}}}, {"energy_eV": 1000, "area_Å²": {"r²SCAN": 1.68, "LDA": 1.68, "PBE0": 1.68, "ωB97M-V": 1.69, "Hartree–Fock": 1.69, "ZBL": 1.93, "Kr–C": 1.77, "Molière": 2.08}, "formulas'_errors_in_%_of_r²SCAN's_area": {"ZBL": 14.9, "Kr–C": 5.3, "Molière": 23.4}, "nuclear_stopping": {"As on Ta": {"energy_in_the_laboratory_eV": 1414, "eV_Å²": {"r²SCAN": 986.0, "ZBL": 1130.0}}, "Ta on As": {"energy_in_the_laboratory_eV": 3415, "eV_Å²": {"r²SCAN": 2380.0, "ZBL": 2740.0}}}}, {"energy_eV": 3000, "area_Å²": {"r²SCAN": 0.947, "LDA": 0.945, "PBE0": 0.947, "ωB97M-V": 0.947, "Hartree–Fock": 0.947, "ZBL": 1.05, "Kr–C": 0.971, "Molière": 1.15}, "formulas'_errors_in_%_of_r²SCAN's_area": {"ZBL": 11.0, "Kr–C": 2.6, "Molière": 21.7}, "nuclear_stopping": {"As on Ta": {"energy_in_the_laboratory_eV": 4242, "eV_Å²": {"r²SCAN": 1660.0, "ZBL": 1850.0}}, "Ta on As": {"energy_in_the_laboratory_eV": 10245, "eV_Å²": {"r²SCAN": 4020.0, "ZBL": 4460.0}}}}]}, "electronic_states": {"about": "In r²SCAN. The screening is the energy as a share of the bare nuclei's repulsion. The spin is the excess of electrons with one spin over those with the other, or 2S. Where S² is well over S(S + 1), the determinant mixes several spin states, and its spin needn't be the true ground state's. Other methods' spins are given where their lowest configuration's differs. A dipole is positive if the second atom's end is. The next configuration's energy is over the lowest's, and is given only where one that was run lies within 1 eV. It has to differ in its numbers of σ, π, δ or φ electrons, or of doubly filled orbitals.", "values": [{"distance_Å": 0.35, "screening": 0.0839, "electrons": "38 σ, 44 π, 20 δ, 4 φ", "spin": 0, "S²": 0.0, "highest_filled_level_eV": -5.64, "dipole_D": -2.22, "starts_tried": 4}, {"distance_Å": 0.4, "screening": 0.065, "electrons": "38 σ, 44 π, 20 δ, 4 φ", "spin": 0, "S²": 0.0, "highest_filled_level_eV": -5.08, "dipole_D": -1.47, "starts_tried": 5}, {"distance_Å": 0.45, "screening": 0.0513, "electrons": "38 σ, 44 π, 20 δ, 4 φ", "spin": 0, "S²": 0.0, "highest_filled_level_eV": -4.95, "dipole_D": -0.65, "starts_tried": 5}, {"distance_Å": 0.5, "screening": 0.041, "electrons": "38 σ, 44 π, 20 δ, 4 φ", "spin": 0, "S²": 0.0, "highest_filled_level_eV": -4.94, "dipole_D": 1.33, "starts_tried": 5}, {"distance_Å": 0.6, "screening": 0.026, "electrons": "38 σ, 44 π, 20 δ, 4 φ", "spin": 0, "S²": 0.0, "highest_filled_level_eV": -5.85, "dipole_D": 5.19, "starts_tried": 6}, {"distance_Å": 0.7, "screening": 0.0166, "electrons": "38 σ, 44 π, 20 δ, 4 φ", "spin": 0, "S²": 0.0, "highest_filled_level_eV": -5.37, "dipole_D": 3.86, "starts_tried": 11}, {"distance_Å": 0.8, "screening": 0.0111, "electrons": "38 σ, 44 π, 20 δ, 4 φ", "spin": 0, "S²": 0.0, "highest_filled_level_eV": -4.26, "dipole_D": 3.31, "starts_tried": 9}, {"distance_Å": 0.9, "screening": 0.00764, "electrons": "38 σ, 44 π, 20 δ, 4 φ", "spin": 0, "S²": 0.0, "highest_filled_level_eV": -3.53, "dipole_D": 3.0, "next_configuration_eV": 0.3, "starts_tried": 16}, {"distance_Å": 1.0, "screening": 0.00531, "electrons": "39 σ, 44 π, 19 δ, 4 φ", "spin": 2, "S²": 2.01, "highest_filled_level_eV": -4.39, "dipole_D": 0.41, "spin_in_other_methods": {"ωB97M-V": 0}, "next_configuration_eV": 0.6, "starts_tried": 18}, {"distance_Å": 1.1, "screening": 0.0037, "electrons": "39 σ, 44 π, 19 δ, 4 φ", "spin": 2, "S²": 2.01, "highest_filled_level_eV": -3.63, "dipole_D": 0.58, "next_configuration_eV": 0.36, "starts_tried": 18}, {"distance_Å": 1.2, "screening": 0.00257, "electrons": "40 σ, 44 π, 18 δ, 4 φ", "spin": 2, "S²": 2.37, "highest_filled_level_eV": -4.02, "dipole_D": -1.37, "next_configuration_eV": 0.48, "starts_tried": 38}, {"distance_Å": 1.3, "screening": 0.00177, "electrons": "40 σ, 44 π, 18 δ, 4 φ", "spin": 4, "S²": 6.01, "highest_filled_level_eV": -3.72, "dipole_D": -0.83, "spin_in_other_methods": {"LDA": 2, "ωB97M-V": 2, "MP2": 2, "CCSD(T)": 2}, "next_configuration_eV": 0.07, "starts_tried": 40}, {"distance_Å": 1.4, "screening": 0.00119, "electrons": "40 σ, 44 π, 18 δ, 4 φ", "spin": 4, "S²": 6.02, "highest_filled_level_eV": -4.15, "dipole_D": 0.09, "next_configuration_eV": 0.3, "starts_tried": 43}, {"distance_Å": 1.5, "screening": 0.000785, "electrons": "40 σ, 44 π, 18 δ, 4 φ", "spin": 4, "S²": 6.02, "highest_filled_level_eV": -3.77, "dipole_D": 0.78, "spin_in_other_methods": {"LDA": 0, "ωB97M-V": 2, "MP2": 0, "CCSD(T)": 2}, "next_configuration_eV": 0.13, "starts_tried": 39}, {"distance_Å": 1.6, "screening": 0.000461, "electrons": "42 σ, 44 π, 16 δ, 4 φ", "spin": 0, "S²": 0.88, "highest_filled_level_eV": -4.76, "dipole_D": 1.55, "spin_in_other_methods": {"Hartree–Fock": 4}, "next_configuration_eV": 0.01, "starts_tried": 28}, {"distance_Å": 1.8, "screening": 3.87e-05, "electrons": "42 σ, 44 π, 16 δ, 4 φ", "spin": 0, "S²": 0.85, "highest_filled_level_eV": -5.31, "dipole_D": 2.76, "spin_in_other_methods": {"Hartree–Fock": 2}, "next_configuration_eV": 0.05, "starts_tried": 36}, {"distance_Å": 2.0, "screening": -0.000167, "electrons": "42 σ, 44 π, 16 δ, 4 φ", "spin": 0, "S²": 0.87, "highest_filled_level_eV": -5.32, "dipole_D": 3.53, "spin_in_other_methods": {"Hartree–Fock": 2}, "next_configuration_eV": 0.01, "starts_tried": 29}, {"distance_Å": 2.2, "screening": -0.000246, "electrons": "41 σ, 44 π, 17 δ, 4 φ", "spin": 2, "S²": 2.07, "highest_filled_level_eV": -5.09, "dipole_D": 4.22, "spin_in_other_methods": {"LDA": 0, "PBE0": 0, "ωB97M-V": 0, "MP2": 0, "CCSD(T)": 0}, "next_configuration_eV": 0.05, "starts_tried": 35}]}, "convergence_with_the_basis": [{"distance_Å": 0.5, "r²SCAN_eV": {"double_zeta": 2875.1, "triple_zeta": 2845.5, "quadruple_zeta": 2840.2}, "triple_over_quadruple_in_%": 0.2}, {"distance_Å": 0.9, "r²SCAN_eV": {"double_zeta": 298.0, "triple_zeta": 294.5, "quadruple_zeta": 292.9}, "triple_over_quadruple_in_%": 0.6}, {"distance_Å": 1.4, "r²SCAN_eV": {"double_zeta": 29.79, "triple_zeta": 29.61, "quadruple_zeta": 29.33}, "triple_over_quadruple_in_%": 0.9}, {"distance_Å": 1.6, "r²SCAN_eV": {"double_zeta": 10.07, "triple_zeta": 10.0, "quadruple_zeta": 9.905}, "triple_over_quadruple_in_%": 1.0}], "against_VASP": {"about": "How close VASP's PAW files can come. These are other runs than those above: r²SCAN without spin and with Fermi smearing of 0.3 eV, for the pair and its atoms, so that both codes treat spin and occupations alike. The values are free energies. VASP had its PBE-made files, a cubic box of 11 Å and the stated cutoff. Its error is against PySCF with all electrons, and includes those of its frozen cores, its overlapping spheres, its cutoff and its box, and that of PySCF's basis. The box's reached 3.5% in tests with Cs, at 3 eV. VASP's error is given as a percentage only where the all-electron repulsion is over 3 eV. A null is a run that didn't converge or finish, as VASP's may not where its spheres overlap far.", "values": [{"distance_Å": 1.1, "all_electrons_eV": 114.8, "VASP_eV": {"As and Ta at 400 eV": 55.23, "As_d and Ta_pv at 400 eV": 133.5, "As_sv_GW and Ta_sv_GW at 900 eV": 118.0}, "error_in_%": {"As and Ta at 400 eV": -51.9, "As_d and Ta_pv at 400 eV": 16.3, "As_sv_GW and Ta_sv_GW at 900 eV": 2.8}}, {"distance_Å": 1.2, "all_electrons_eV": 72.61, "VASP_eV": {"As and Ta at 400 eV": 40.63, "As_d and Ta_pv at 400 eV": 82.17, "As_sv_GW and Ta_sv_GW at 900 eV": 72.8}, "error_in_%": {"As and Ta at 400 eV": -44.0, "As_d and Ta_pv at 400 eV": 13.2, "As_sv_GW and Ta_sv_GW at 900 eV": 0.3}}, {"distance_Å": 1.3, "all_electrons_eV": 45.98, "VASP_eV": {"As and Ta at 400 eV": 29.41, "As_d and Ta_pv at 400 eV": 49.78, "As_sv_GW and Ta_sv_GW at 900 eV": 45.68}, "error_in_%": {"As and Ta at 400 eV": -36.0, "As_d and Ta_pv at 400 eV": 8.2, "As_sv_GW and Ta_sv_GW at 900 eV": -0.7}}, {"distance_Å": 1.4, "all_electrons_eV": 28.49, "VASP_eV": {"As and Ta at 400 eV": 20.41, "As_d and Ta_pv at 400 eV": 29.43, "As_sv_GW and Ta_sv_GW at 900 eV": 28.31}, "error_in_%": {"As and Ta at 400 eV": -28.3, "As_d and Ta_pv at 400 eV": 3.3, "As_sv_GW and Ta_sv_GW at 900 eV": -0.6}}, {"distance_Å": 1.5, "all_electrons_eV": 16.48, "VASP_eV": {"As and Ta at 400 eV": 12.87, "As_d and Ta_pv at 400 eV": 16.44, "As_sv_GW and Ta_sv_GW at 900 eV": 16.44}, "error_in_%": {"As and Ta at 400 eV": -21.9, "As_d and Ta_pv at 400 eV": -0.3, "As_sv_GW and Ta_sv_GW at 900 eV": -0.3}}, {"distance_Å": 1.6, "all_electrons_eV": 8.241, "VASP_eV": {"As and Ta at 400 eV": 6.679, "As_d and Ta_pv at 400 eV": 8.009, "As_sv_GW and Ta_sv_GW at 900 eV": 8.241}, "error_in_%": {"As and Ta at 400 eV": -19.0, "As_d and Ta_pv at 400 eV": -2.8, "As_sv_GW and Ta_sv_GW at 900 eV": 0.0}}, {"distance_Å": 1.8, "all_electrons_eV": -0.954, "VASP_eV": {"As and Ta at 400 eV": -1.306, "As_d and Ta_pv at 400 eV": -1.005, "As_sv_GW and Ta_sv_GW at 900 eV": -0.943}}, {"distance_Å": 2.0, "all_electrons_eV": -4.575, "VASP_eV": {"As and Ta at 400 eV": -4.688, "As_d and Ta_pv at 400 eV": -4.542, "As_sv_GW and Ta_sv_GW at 900 eV": -4.56}}, {"distance_Å": 2.2, "all_electrons_eV": -5.507, "VASP_eV": {"As and Ta at 400 eV": -5.527, "As_d and Ta_pv at 400 eV": -5.473, "As_sv_GW and Ta_sv_GW at 900 eV": -5.488}}, {"distance_Å": 2.4, "all_electrons_eV": -5.235, "VASP_eV": {"As and Ta at 400 eV": -5.21, "As_d and Ta_pv at 400 eV": -5.203, "As_sv_GW and Ta_sv_GW at 900 eV": -5.209}}]}, "run_times": ["a free atom's levels in PySCF, in r²SCAN and then Hartree–Fock, to choose its frozen core, 2 runs (1 atoms): 3 to 37 s each on 16 vCPUs (AMD EPYC, Intel Xeon).", "all-electron runs of a free atom in PySCF: a search of its configurations in r²SCAN, and then LDA, PBE0, ωB97M-V, Hartree–Fock, MP2 and CCSD(T), 2 runs (1 atoms): 27 to 388 s each on 16 vCPUs (Intel Xeon).", "all-electron runs of the pair at each distance in PySCF: a search of its configurations in r²SCAN, and then LDA, PBE0, ωB97M-V, Hartree–Fock, MP2 and CCSD(T) (2 atoms): 7,434 s on 32 vCPUs (AMD EPYC).", "a search of the pair's configurations, in all-electron Hartree–Fock in PySCF (2 atoms): 3,999 s on 32 vCPUs (Intel Xeon).", "all-electron runs of a free atom in PySCF, from each high-spin filling of its s and d orbitals: r²SCAN, LDA, PBE0, ωB97M-V, Hartree–Fock, MP2 and CCSD(T) (1 atoms): 281 s on 16 vCPUs (Intel Xeon).", "all-electron r²SCAN single points without spin in PySCF, of the pair and its atoms (2 atoms): 306 s on 16 vCPUs (AMD EPYC)."]}